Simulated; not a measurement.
{"formula": "MgPdPt2O6", "space_group": "Cmmm", "property": "large polarons", "method": {"name": "r²SCAN, by Fröhlich's model and Feynman's solution of it, from the band masses, the Born charges and the vibrations at Γ", "program": "dft", "known_error": "In our tests on six simple semiconductors and halides, the electrons' coupling lay within 20% of the value that follows from measurements in five (listed by Devreese, arXiv:cond-mat/0004497) and was half of it in CuCl (whose measured phonon we took from memory), and holes, edges of d or f bands and compounds of Pb, Bi or Po weren't tested."}, "notes": ["Spin–orbit coupling is left out. Where an edge is made of the levels of Pt, other than s levels, it can change that carrier's mass severalfold, and the other values change with the mass.", "Masses are in electron masses, at the polar phonons' energy from each band edge, and α is the Fröhlich coupling. The model leaves out short-range forces, which can trap a carrier whatever its α.", "Here k is in the reciprocal vectors of the cell that is given."], "caution": "Some of these results are doubtful; see the notes after them.", "values": {"electron_frohlich_coupling": 0.929, "electron_polaron_binding_meV": 42, "electron_polaron_mass_m_e": 2.7, "hole_frohlich_coupling": 1.06, "hole_polaron_binding_meV": 47, "hole_polaron_mass_m_e": 1.9, "mean_longitudinal_polar_phonon_meV": 45}, "structure": {"cell": {"a": 7.079, "b": 9.92, "c": 3.17}, "sites": [["Mg", "2a", 0, 0, 0], ["Pd", "2b", 0.5, 0, 0], ["Pt", "4f", 0.25, 0.25, 0.5], ["O", "4j", 0, 0.1482, 0.5], ["O", "8p", 0.2125, 0.3723, 0]], "relaxed_in": "r²SCAN", "starting_structure": "a calculated one from the Open Quantum Materials Database"}, "ground_state": {"method": "r²SCAN", "program": "dft", "energy_above_hull_meV_per_atom": 0, "magnetic_order": "none"}, "notes_on_the_results": {"notes": ["ε∞ is 8.58 and ε₀ is 12.4, and 1/ε∞ − 1/ε₀, as a mean over directions, is 0.0362. The longitudinal polar modes that screen most lie between 20 and 88 meV. One mean stands for them only roughly.", "Electrons, at a point near k = (0.02, 0.61, 0.5): the conductivity mass is 2.3, and α uses ⟨√m⟩² = 2.0. Summed over the polar modes, α is 0.93, and with a mean phonon of 45 meV the length √(ħ/2mω) is 6.6 Å. The polaron is bound by 42.1 meV, and its mass is 2.7. Another valley at a point near k = (0.5, 0.5, 0.38), 0.11 eV further from the gap, is left out.", "Holes, at the zone-boundary point k = (0, 1, 0.5): the conductivity mass is 1.4, and α uses ⟨√m⟩² = 2.4. Summed over the polar modes, α is 1.06, and with a mean phonon of 44 meV the length √(ħ/2mω) is 6.1 Å. The polaron is bound by 47.0 meV, and its mass is 1.9. With the band's anisotropy, the coupling adds to the polaron's mass, to first order, as α = 1.67 would in a round band. By direction and band, the masses run from about 0.49 to 12 or more, so one mass stands for them only roughly.", "Each band within 0.12 eV of an edge is calculated out to 0.4 Å⁻¹ from it, and interpolated smoothly between the calculated directions. The conductivity mass is from the carriers' mean squared speed in those bands, by Boltzmann's weights. Their kT is set to two fifths of the phonons' energy, so that a parabolic band's current would be carried at that energy.", "For the coupling and the range of masses, a band is taken as a parabola in each direction, which understates α and the polaron's mass where it flattens further out. Where it doesn't reach the phonons' energy, the parabola is fitted where it comes nearest to that, and is rough. In the coupling, a split-off band counts by its Boltzmann factor at 300 K, or is left out if it's over 0.04 eV away and flat in some direction. A polaron's mass is the conductivity mass times the factor that Feynman's whole solution gives for the ellipsoid that best fits its band.", "With so narrow a calculated gap, ε∞ and a light band's mass can be far off, and the polarons' values with them.", "The remaining notes are on the crystal's structure and ground state.", "In our tests on compounds of Rh, Ir, Pd, Pt or Au with oxygen or a halogen, so narrow a gap in r²SCAN was typically 45 to 65% narrower than HSE06's, which may itself be too wide."]}, "run_times": {"this_property": ["r²SCAN DFPT Γ-point phonons, permittivity and Born charges with their ground state (10 atoms, 240 k-points, further k-points of its own for the field's response): 43 s on 16 vCPUs (AMD EPYC).", "r²SCAN single point with band energies (10 atoms, 240 k-points, bands at 197 k-points): 12 s on 16 vCPUs (Intel Xeon).", "r²SCAN single point with band energies, 8 runs (10 atoms, 240 k-points): from 8 s (bands at 1 k-point) to 13 s (bands at 56 k-points) on 4 vCPUs (Intel Xeon), summing to 83 s.", "r²SCAN single point with band energies, 4 runs (10 atoms, 240 k-points, bands at 10 k-points): 14 to 22 s each on 4 vCPUs (Intel Xeon), summing to 66 s.", "Together these used 25 vCPU-minutes."]}}